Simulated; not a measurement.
{"formula": "MnP2O7", "space_group": "P-1", "property": "refractive index and optical absorption", "method": {"name": "r²SCAN+U by independent particles, moved to HSE06's gap, without excitons, local fields, phonons or spin–orbit coupling", "program": "dft", "known_error": "We have no test on magnets, and in our tests on 54 other crystals with direct gaps over 1.2 eV, it missed the refractive index measured below the gap by 3% on average."}, "notes": ["In a magnet one shift for all transitions is crude, and those within an ion's own shell, which colour many such crystals, are missing.", "The onsets share the error of HSE06's gap. In our tests on 44 magnetic insulators of 3d metals, HSE06 missed the measured gap, mostly an edge of absorption, by 0.7 eV on average, and was usually too wide.", "Coordinates of k are in the reciprocal axes of the conventional cell.", "The remaining notes are on the crystal's structure and ground state.", "In our tests on oxides, the gap in r²SCAN with a U missed measured ones by 0.5 eV on average, and was about as often too wide as too narrow.", "r²SCAN+U can choose the wrong magnetic order, or give one to a crystal that really has none."], "caution": "The crystal's structure or ground state is in some doubt; see the notes after the results.", "values": {"refractive_index_at_long_wavelengths": 1.88, "electronic_permittivity": 3.54, "refractive_index_at_589_nm": 1.95, "refractive_index_at_589_nm_by_polarisation": {"at 30° from b": 1.89, "at 53° from c": 1.98, "at 13° from a": 1.99}, "birefringence_at_long_wavelengths": 0.079, "birefringence_at_589_nm": 0.098, "abbe_number": 15, "onset_of_direct_absorption_at_1_per_μm_eV": 3.69, "onset_above_band_gap_eV": 0.08, "onset_of_direct_absorption_at_10_per_μm_eV": 3.81, "direct_absorption_at_589_nm_per_μm": 0, "efficiency_of_an_ideal_solar_cell_0.5_μm_thick_by_direct_absorption_percent": 0.6}, "structure": {"cell": {"a": 4.83, "b": 6.637, "c": 8.211, "alpha": 66.85, "beta": 89.54, "gamma": 89.42}, "sites": [["Mn", "2i", 0.2455, 0.2243, 0.238], ["P", "2i", 0.2514, 0.1036, 0.6584], ["P", "2i", 0.2664, 0.4424, 0.8239], ["O", "2i", 0.0535, 0.9565, 0.3123], ["O", "2i", 0.0786, 0.6377, 0.7296], ["O", "2i", 0.1527, 0.2823, 1.0002], ["O", "2i", 0.2798, 0.3206, 0.6929], ["O", "2i", 0.35, 0.1753, 0.4688], ["O", "2i", 0.4362, 0.4918, 0.1631], ["O", "2i", 0.4385, 0.9295, 0.7888]], "relaxed_in": "r²SCAN+U (U = 1.7 eV on Mn)", "starting_structure": "a calculated one from the Materials Project"}, "ground_state": {"method": "r²SCAN+U", "program": "dft", "energy_above_hull_meV_per_atom": 9, "magnetic_order": "ferromagnetic", "kind_of_order_is_decided_in_this_method": false}, "notes_on_the_results": {"notes": ["Every transition is moved up by 1.27 eV, which makes the least direct gap 3.67 eV, as in HSE06. The band gap in HSE06 is 3.60 eV, and without phonons nothing is absorbed between the two.", "The transition across r²SCAN+U's least direct gap, at a point near k = (0.27, 0.28, 0.08), is weak: its Kane energy 2|p|²/m is 0.04 eV, as a mean over polarisations. The first transition at that point whose mean Kane energy is 1 eV or more lies 1.59 eV higher.", "The polarisations' onsets lie close together: their spread, from where one reaches 1 per μm to where all do, is 0.03 eV.", "Up to 11 eV, the mean ε₂, smoothed by 0.1 eV, has 5 peaks, of which the lowest in energy and the most prominent are 3.0 at 4.1 eV, 4.3 at 5.3 eV, 1.0 at 8.5 eV and 1.2 at 9.2 eV.", "The remaining notes are on the crystal's structure and ground state.", "The crystal lies 9 meV per atom above another structure of this formula, one from the Materials Project in space group P-1 too but with its atoms arranged differently.", "The magnetic order is undecided, since the lowest states are too close to rank with confidence.", "The gap depends on the order: in r²SCAN+U and on the same k-points, another state, with opposed spins and no net moment, has a gap that is 0.09 eV wider."]}, "run_times": {"this_property": ["HSE06 single point with band energies (20 atoms, 45 k-points, bands at 12 k-points, spin-polarised): 60 s on 16 vCPUs (AMD EPYC).", "r²SCAN+U single point with independent-particle optics (20 atoms, 160 k-points, 80-point k-mesh for the optics, 135 bands, k·p interpolation between the k-points, spin-polarised): 71 s on 16 vCPUs (AMD EPYC).", "r²SCAN+U single point with independent-particle optics (20 atoms, 160 k-points, 1 k-point for the optics, 38 empty bands, spin-polarised): 54 s on 16 vCPUs (AMD EPYC).", "Together these used 49 vCPU-minutes."]}}